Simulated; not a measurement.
{"film": "amorphous InGaZnO₄ of low density (4.75 g/cm³)", "defect": "one added H", "method": "Plane-wave PAW DFT in VASP 6.6.1, with the potentials In_d, Ga_d_GW, Zn, O and H, at 450 eV, in a periodic amorphous cell of about 72 metal atoms, made self-consistent at the one k-point (¼, ¼, ¼). Each run begins with a rough one in PBEsol, which in a charged cell gives a BRMIX warning, as it starts from neutral atoms. Every run is a single point at a structure that r²SCAN relaxed in our DFT code, in a cell that a learned potential had quenched. A defect's structure is a minimum from a search about one site. It needn't be the lowest there, nor its charge the stable one. The cell has one defect for about 100 O, and a uniform background cancels any charge. Its O are matched to the perfect film's by the least movement, which also names any vacant site, and a distance from the defect is from the nearest of that site and its H. The O K edge is the absorption of X-rays by one O's 1s electron, in the dipole approximation, as the mean of three polarisations. The cell is made self-consistent, without spin, with a whole 1s electron or half of one taken from that O and from the cell, in the meta-GGA r²SCAN or LAK. With that density held, the empty levels are found at four special k-points. A line's energy is its level, plus the cost in total energy of the whole hole in the same functional, plus one constant for each method, which puts crystalline ZnO's highest peak at 537.6 eV, the median of seven published spectra, which span 1.1 eV. Lines are Gaussians, 1 eV wide at half height, and there are no vibrations or excitations of a second electron. Everything is for 528 to 548 eV. The edge is where the cross-section first reaches 0.25 Mb, the mean energy is weighted by it, and a peak is a maximum that stands out by 3% of the highest. An initial-state shift is the depth of r²SCAN's 1s level with no hole, less the mean in the perfect cell. For that, the levels of the half of the atoms that lie furthest from the defect are aligned with the perfect cell's. The O is the hydroxyl's, or at a vacancy the one within 4 Å whose level the vacancy changes most, up or down. It's compared with the O at the same site of the perfect film. A film's spectrum would be the mean over all its O. The initial-state shifts aren't corrected for the charged defect's periodic images or background. In, Ga and Zn count as bonded to O within 2.65, 2.35 and 2.5 Å, and to H within 2.45, 2.2 and 2.25, and H to O within 1.3.", "film's_making": "The film is modelled by 8 cubic, periodic and stoichiometric cells of 168 atoms, with no surface and no hydrogen of their own. A learned potential cooled each from a melt, at 10 K/ps from 1,900 to 700 K, in a swollen box that it then released, which left it less dense, with wider voids. r²SCAN relaxed the cells to zero pressure, though a cube keeps a shear stress of about 1 GPa, and aged them: it put a vacancy (neutral, and +2) or a proton at each O, or a hydride beside each metal atom, relaxed, undid that and relaxed again, and kept any form that was over 0.04 eV lower with no O–O or metal–metal bond. A wider search can still find lower ones. A sputtered or ALD film isn't made so, and its structure may differ.", "known_errors": "At three sites in r²SCAN with a whole hole, a 3×3×3 mesh in place of the four k-points changed the cross-section by 1% on average, and moved the edge and peaks by at most 0.1 eV, though a faint peak can come or go. No larger cell was tried, and no second code has repeated a spectrum.", "lab_check": "Six measured peaks of crystalline β-Ga₂O₃, In₂O₃ and Mg(OH)₂ were compared with our nearest ones. On the scale that we had fixed beforehand, from the highest peaks of ZnO and MgO, r²SCAN's with a whole hole were 1.0 eV off on average, or 30% of the peaks' spacing, which misses our bar of 15%. That matched different peaks of MgO, so after seeing the spectra we set the scale here on ZnO alone. On it the miss is 0.5 eV (15%) with a whole hole in either functional, which is no fresh test. Half a hole does as well on the oxides, but gives no separate first peak in the hydroxide. The heights weren't checked, and we found no measured spectrum of a film like these or of a defect.", "series": "O K edges: added H atoms in amorphous InGaZnO₄ of low density (4.75 g/cm³)", "cell": {"name": "cell 1, site 164", "atoms_with_no_defect": "In24 Ga24 Zn24 O96", "side_Å": 13.92, "film's_density_g/cm³": 4.75}, "charge": "+1", "hydrogen_is": "a hydroxyl", "atoms_within_4_Å_of_the_defect_or_described_below,_by_their_numbers_in_this_cell,_xyz_in_Å": "H 168: 0.00 0.00 0.00; O 146: 0.75 -0.62 -0.02; O 164: -1.83 0.98 -0.62; Ga 41: 0.60 -1.71 -1.60; Zn 54: -0.63 1.19 -2.11; Zn 70: -1.31 -2.22 0.65; Zn 69: 2.54 0.24 0.88; O 122: -0.08 -0.48 -2.78; O 142: -0.90 -2.76 -1.13; O 117: -0.41 -2.22 2.26; Zn 61: 1.26 2.91 -0.38; O 92: 2.34 2.17 0.94; Ga 37: -3.19 -0.24 -0.97; O 125: 0.80 2.45 -2.13; Ga 40: 0.91 -1.18 3.00; O 73: -3.10 -1.55 0.31; O 165: 0.27 0.45 3.56; O 91: 2.59 -0.76 2.55; O 131: 3.71 -0.78 -0.20; O 139: 2.13 -2.38 -2.28", "O": "atom 146", "is": "a hydroxyl's O", "neighbours_(and_how_many_O_each_metal_has)": "Ga at 1.93 Å (4 O), Zn at 2.18 Å (4 O); H at 0.975 Å", "from_the_defect_Å": 0.98, "in_the_perfect_film": "Ga at 1.91 Å (4 O), Zn at 2.07 Å (4 O), Zn at 2.09 Å (4 O), Zn at 2.12 Å (4 O)", "moved_from_there_Å": 0.19, "initial-state_shift_in_r²SCAN_eV": 0.96, "of_which_the_change_from_the_perfect_film_eV": 1.1, "absorption_in_the_perfect_film": {"cross-section_in_Mb_at_every_0.5_eV_from_528_eV": {"r²SCAN, whole hole": "0.00 0.00 0.00 0.00 0.00 0.01 0.03 0.09 0.23 0.48 0.74 1.02 1.26 1.17 0.93 0.78 0.73 0.75 0.79 0.79 0.72 0.70 0.75 0.72 0.62 0.54 0.49 0.46 0.44 0.40 0.36 0.35 0.35 0.32 0.27 0.26 0.27 0.28 0.28 0.30 0.33", "r²SCAN, half a hole": "0.00 0.00 0.00 0.00 0.01 0.02 0.06 0.12 0.24 0.38 0.56 0.88 1.14 1.15 1.03 0.95 0.91 0.95 0.98 0.91 0.84 0.86 0.92 0.94 0.86 0.76 0.71 0.67 0.60 0.52 0.49 0.49 0.44 0.37 0.32 0.31 0.32 0.31 0.31 0.34 0.38", "LAK, whole hole": "0.00 0.00 0.00 0.00 0.00 0.01 0.04 0.13 0.30 0.54 0.76 1.05 1.22 1.05 0.85 0.77 0.73 0.75 0.77 0.73 0.66 0.68 0.72 0.65 0.57 0.51 0.48 0.46 0.43 0.39 0.36 0.36 0.35 0.31 0.27 0.26 0.27 0.28 0.28 0.30 0.34"}, "peaks_in_eV_(and_Mb)": {"r²SCAN, whole hole": "534.1 (1.27), 537.2 (0.80), 539.1 (0.76)", "r²SCAN, half a hole": "534.2 (1.17), 536.9 (0.98), 539.3 (0.94)", "LAK, whole hole": "533.9 (1.22), 538.9 (0.72)"}, "edge_eV": {"r²SCAN, whole hole": 532.04, "r²SCAN, half a hole": 532.05, "LAK, whole hole": 531.88}, "mean_energy_eV": {"r²SCAN, whole hole": 538.22, "r²SCAN, half a hole": 538.6, "LAK, whole hole": 538.17}}, "absorption_with_the_defect": {"cross-section_in_Mb_at_every_0.5_eV_from_528_eV": {"r²SCAN, whole hole": "0.00 0.00 0.00 0.00 0.00 0.00 0.00 0.00 0.01 0.06 0.14 0.25 0.47 0.88 1.30 1.45 1.24 0.98 0.97 0.97 1.07 1.22 1.05 0.73 0.58 0.55 0.51 0.46 0.42 0.38 0.37 0.36 0.34 0.31 0.28 0.30 0.33 0.33 0.32 0.33 0.39", "r²SCAN, half a hole": "0.00 0.00 0.00 0.00 0.00 0.00 0.00 0.00 0.01 0.04 0.08 0.17 0.30 0.44 0.70 1.02 1.05 1.03 0.99 0.87 0.98 1.33 1.48 1.27 1.06 0.90 0.81 0.75 0.63 0.57 0.56 0.52 0.44 0.37 0.36 0.38 0.37 0.34 0.34 0.38 0.44", "LAK, whole hole": "0.00 0.00 0.00 0.00 0.00 0.00 0.00 0.00 0.02 0.07 0.16 0.27 0.52 0.95 1.29 1.33 1.17 1.02 1.02 1.00 1.05 1.11 0.95 0.71 0.57 0.53 0.49 0.44 0.41 0.38 0.38 0.37 0.33 0.30 0.28 0.31 0.33 0.33 0.32 0.33 0.39"}, "peaks_in_eV_(and_Mb)": {"r²SCAN, whole hole": "535.4 (1.46), 538.5 (1.22)", "r²SCAN, half a hole": "535.7 (1.07), 538.9 (1.49)", "LAK, whole hole": "535.3 (1.34), 538.4 (1.11)"}, "edge_eV": {"r²SCAN, whole hole": 533.5, "r²SCAN, half a hole": 533.81, "LAK, whole hole": 533.43}, "mean_energy_eV": {"r²SCAN, whole hole": 538.9, "r²SCAN, half a hole": 539.71, "LAK, whole hole": 538.88}}, "change_from_the_perfect_film_eV": {"edge": {"r²SCAN, whole hole": 1.46, "r²SCAN, half a hole": 1.76, "LAK, whole hole": 1.55}, "mean energy": {"r²SCAN, whole hole": 0.69, "r²SCAN, half a hole": 1.11, "LAK, whole hole": 0.71}}, "run_times": ["r²SCAN ground state, with core levels and field gradients, in VASP, 2 runs (168 to 169 atoms): 685 to 1,005 s each on 16 vCPUs (AMD EPYC, Intel Xeon).", "r²SCAN single point with a core hole, and its absorption at that density, in VASP, 2 runs (168 to 169 atoms): 1,912 to 2,263 s each on 16 vCPUs (Intel Xeon).", "r²SCAN single point with half a core hole, and its absorption at that density, in VASP, 2 runs (168 to 169 atoms): 2,651 to 2,868 s each on 16 vCPUs (AMD EPYC).", "LAK single point with a core hole, and its absorption at that density, in VASP, 2 runs (168 to 169 atoms): 2,319 to 3,583 s each on 16 vCPUs (Intel Xeon).", "LAK ground state, with core levels and field gradients, in VASP, 2 runs (168 to 169 atoms): 657 to 886 s each on 16 vCPUs (AMD EPYC, Intel Xeon)."]}